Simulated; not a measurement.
{"material": "amorphous Ag₁₃P₉Te₇₃Se₅", "nominal_atomic_percent": {"Ag": 13.0, "P": 9.0, "Se": 5.0, "Te": 73.0}, "how_its_cells_were_made": "The learned potential PET-MAD-S 1.6 cooled 6 melts of about 100 atoms (starting temperature 1200 to 1300 K) at 13 to 14 K/ps, under 1 GPa and with its pressure corrected to DFT's, to 45% of their starting temperature, and then to 300 K in a few ps. VASP, in r²SCAN+rVV10 without spin, then relaxed each glass's atoms and volume at 0 K. The melts were cooled under a load, which was chosen to bring six trial glasses near their measured densities. So fast a quench leaves more disorder than a real glass has, and the composition may really crystallise or unmix.", "cell": "Number 5 of 6. One cell's values scatter about the glass's.", "atoms_in_the_cell": {"Ag": 13, "P": 9, "Se": 5, "Te": 73}, "structure": {"method": "A learned potential's quench, last relaxed in r²SCAN+rVV10 by our DFT code.", "cubic_cell_side_angstrom": 14.642, "positions_angstrom": {"Ag": [[11.26, 2.38, 0.85], [9.78, 1.04, 9.52], [13.74, 12.48, 11.02], [13.06, 8.73, 10.66], [2.56, 7.38, 13.22], [3.85, 2.09, 13.58], [6.41, 9.68, 7.57], [3.81, 1.1, 1.88], [10.66, 3.07, 6.51], [7.08, 0.29, 3.08], [8.73, 4.49, 12.29], [11.05, 10.74, 6.21], [7.15, 4.98, 2.26]], "P": [[10.72, 4.9, 0.91], [8.14, 12.54, 8.74], [5.62, 11.65, 11.29], [10.28, 4.46, 8.57], [9.12, 3.38, 10.11], [0.27, 8.96, 6.67], [4.86, 9.59, 11.2], [6.13, 11.66, 9.12], [10.57, 5.73, 2.99]], "Se": [[1.42, 10.91, 2.4], [9.68, 1.14, 2.65], [12.73, 5.36, 3.51], [8.73, 5.5, 0.02], [8.95, 1.04, 6.84]], "Te": [[7.89, 5.81, 5.98], [9.5, 6.82, 8.5], [13.11, 5.03, 6.68], [4.09, 4.83, 12.84], [3.39, 12.99, 11.05], [5.69, 0.42, 12.45], [12.82, 9.24, 7.96], [8.44, 8.77, 11.73], [11.04, 13.47, 0.17], [2.77, 9.8, 9.74], [14.08, 8.34, 4.41], [6.91, 4.17, 9.21], [0.87, 6.47, 6.47], [9.18, 3.95, 4.15], [3.54, 3.92, 7.43], [12.01, 13.34, 7.7], [5.99, 1.22, 9.6], [0.45, 14.39, 13.93], [13.29, 13.86, 1.71], [7.89, 11.26, 14.16], [14.2, 0.56, 11.0], [12.64, 10.8, 3.95], [3.95, 7.76, 5.46], [1.87, 4.21, 3.74], [13.54, 3.1, 2.46], [6.81, 7.77, 2.68], [2.0, 2.08, 5.72], [3.07, 2.84, 9.98], [13.82, 10.07, 14.64], [5.64, 10.88, 5.1], [4.39, 13.23, 0.82], [1.8, 6.87, 1.43], [7.12, 12.2, 1.97], [0.76, 3.89, 11.26], [10.7, 7.32, 11.13], [9.13, 13.37, 10.97], [11.18, 11.49, 11.16], [6.33, 2.41, 1.37], [10.73, 9.58, 2.35], [12.47, 1.32, 8.64], [14.43, 4.7, 0.06], [12.82, 1.88, 5.16], [11.07, 10.67, 14.16], [11.52, 1.33, 12.89], [0.46, 14.28, 4.44], [9.15, 10.34, 8.18], [0.48, 6.73, 11.57], [0.26, 10.21, 12.07], [4.42, 5.16, 4.38], [4.34, 0.89, 4.61], [4.19, 5.42, 0.94], [2.82, 7.05, 9.59], [5.23, 7.21, 7.89], [7.13, 13.36, 5.43], [12.35, 6.7, 0.19], [7.87, 1.68, 13.79], [11.3, 14.43, 4.06], [1.59, 2.0, 0.47], [12.64, 4.53, 9.5], [11.45, 4.01, 12.29], [9.11, 11.64, 4.06], [4.64, 13.57, 8.38], [6.45, 6.09, 11.83], [2.59, 11.98, 13.77], [8.13, 8.37, 0.03], [3.12, 11.15, 6.21], [2.75, 12.77, 3.76], [3.34, 9.21, 2.4], [14.58, 12.23, 8.19], [1.31, 14.64, 8.74], [8.41, 8.27, 4.91], [6.77, 2.37, 6.83], [4.24, 9.47, 13.62]]}}, "density": {"method": "The volume that VASP's r²SCAN+rVV10 gave after the learned potential's quench.", "known_error": "It was about 4% under the measured density in 32 chalcogenide glasses and films.", "g_per_cm3": 6.03}, "thermal_conductivity": {"method": "Calculated by the harmonic theory of Allen and Feldman, in r²SCAN+rVV10 without spin, by our plane-wave PAW DFT code. That relaxed the cell's atoms again at its volume, to 0.003 eV/Å, and found its force constants by perturbation theory, at 420 eV and Γ. They were interpolated to 4×4×4 wavevectors. The long-ranged forces of the Born charges are left out in this cell, where the filled and empty levels at that k-point, which may be a defect's, lie within 0.5 eV, and the levels there are smeared by 0.05 eV. A mode's diffusivity sums its couplings to the others by the heat flux, and we gave that sum's delta function a Gaussian's standard deviation of 0.28 meV, which is four spacings of the lower half of the modes. The modes have Bose–Einstein statistics, and the structure is frozen at every temperature. Anharmonicity, the long free paths of sound waves, any electrons' heat and a film's interfaces are left out.", "known_error": "It usually reads low, and it failed its check on changes. For about 35 chalcogenide glasses and films at room temperature, it gave a median of about 0.75 of the measured value, and 0.6 to 1.15 for eight in ten. Most bulk selenides read about 0.7, as did Ge₂Sb₂Te₅, the best-measured film, while one laboratory's films and two Te-rich glasses mostly read high. It followed the changes among bulk Ge–Ga–Se glasses, but among like tellurides it did worse than assuming none. Other temperatures are unchecked, and many such glasses soften or crystallise below 600 K.", "at_300_k_w_per_m_k": 0.153, "along_x_y_and_z_at_300_k_w_per_m_k": [0.145, 0.148, 0.167], "by_temperature_w_per_m_k": {"100 K": 0.145, "150 K": 0.15, "200 K": 0.152, "250 K": 0.153, "300 K": 0.153, "400 K": 0.154, "500 K": 0.154, "600 K": 0.154}}, "run_times": ["r²SCAN+rVV10 relaxation, perturbation theory and Allen–Feldman sums in our DFT code (100 atoms): 4,340 s on 16 vCPUs (Intel Xeon)."]}